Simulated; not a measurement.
{"what": "Decomposition of CH3NCO in the gas", "formula": "C2H3NO", "about": "The first step by which one uncharged molecule falls into two, in the gas, which competes with atomic layer deposition. Routes of several steps, chains of radicals, reactions between molecules and those on surfaces weren't searched, and any of them can be far faster. The molecule is a precursor, a co-reactant or a possible by-product of a cycle that deposits a conductor, and may never have been made. Formulas show which atoms are joined, and no multiple bonds.", "method": {"program": "The DFT code, in Gaussian basis sets, with all electrons and scalar relativity (X2C), but for the values that are marked as in plane waves.", "search": "The learned potential OrbMol-v2 searched each species' shapes, conformers and spins. It also ranked the breaking of every bond outside a ring, and the usual eliminations, in which an atom or group moves through a ring of up to six to another that then leaves. It sought the saddles of up to six with low products. DFT followed the loss of each ligand from a metal, and what the potential found likeliest of the rest. Retro-ene steps, those that break two bonds of a ring, and most within one alkyl group weren't searched.", "structures": "The lowest few forms of each low spin, and the saddles, were relaxed in PBE0-D3(BJ), which also gave the harmonic vibrations. That used x2c-TZVPPall on C and H, and the energies' basis on other atoms.", "energies": "Single points on those structures, each with a search for lower electronic states, in x2c-TZVPPall (quadruple zeta from K on) with added diffuse functions, and with no counterpoise correction. Open shells are unrestricted, and so is a singlet where that lowers it. Each species has the spin that is lowest in ωB97M-V, which is the main method, and a saddle has the molecule's. ωB97M(2) is a double hybrid, which can fail badly for a partly filled d shell.", "CCSD(T)": "On restricted Hartree–Fock orbitals, in x2c-TZVPPall, plus MP2's change on going to x2c-QZVPPall with added diffuse functions. Hf to Hg instead have cc-pwCVTZ-PP and cc-pwCVQZ-PP, with core potentials. The valence is correlated, with any shells just under it. It isn't extrapolated to a complete basis.", "plane_waves": "Four functionals that are used on metals' surfaces are shown for comparison, and enter no rate. They are PAW single points on the same structures and spins, with 10 Å or more between periodic images, and cutoffs centred on 510 or 570 eV. RPBE has no dispersion, and optB88-vdW is close kin to rev-vdW-DF2, so their agreement shows little.", "thermal_terms": "An ideal gas of rigid rotors with unscaled harmonic vibrations, in one conformer. The entropy of modes under about 100 cm⁻¹ is damped by Grimme's formula. All the methods share these terms, and the spin–orbit shift.", "charges_and_bond_orders": "Intrinsic charges come from the DFT code's own form of intrinsic atomic orbitals, and bond orders are Wiberg–Mayer indices in similar orbitals.", "rates": "A channel with a saddle has transition-state theory's rate, with no tunnelling. One without is a rough ceiling, as no path was calculated: the equilibrium constant, times the rate at which its products would rejoin at every collision of hard spheres 5 Å across. That ceiling and kT/h cap every channel. A barrier to rejoining, a change of spin or the need to line up can make the real rate lower by powers of ten. Each is then slowed to 100 Pa of N2 by Lindemann and Hinshelwood's formula, with strong collisions and harmonic states. They're forward rates alone, and an error of 10 kJ/mol changes one 8-fold at 300 °C. The shared entropies' error can be tenfold too, and isn't in the spread."}, "check_against_measurements": "On 36 measured main-group bond enthalpies (nearly all to H, halogens or alkyls, and none of them to Ga or In), ωB97M-V is off by a mean of 10 kJ/mol (3.1%), and passes the marks that were set beforehand. Those had too few cases like this molecule's fastest channel to check it. Against 5 measured rates of silanes' and aluminium alkyls' eliminations at high pressure, the rates were off by a mean factor of 18.1 in ωB97M-V, 19.8 in PBE0-D3(BJ) and 86.0 in r²SCAN-D4. As free-energy barriers, in ωB97M-V, 8 differences between them of over 0.2 eV (0.68 on average) were 29% off, and 100% had the right sign. So ωB97M-V missed our pass mark (tenfold, with differences under 50% off and 85% right in sign). No transition metal's rate was checked, nor the slowing at low pressure.", "searched": {"starts_of_the_molecule": 24, "channels_ranked_by_the_learned_potential": 4, "saddles_sought": 0, "saddles_that_it_found": 0}, "doubts": ["A molecule with a ring or a multiple bond often falls apart fastest by a shift of hydrogen, a retro-ene step or its ring's opening, which the total lacks.", "Some of these results are doubtful; see the notes after them."], "channels": [{"reaction": "CH3NCO → CH3N + CO", "how": "a covalent bond breaks", "products_less_the_molecule": {"enthalpy_at_298_K_kJ_per_mol": {"ωB97M-V": 307.5, "PBE0-D3(BJ)": 335.8, "r²SCAN-D4": 329.1, "ωB97M(2)": 310.1, "CCSD(T)": 300.1}, "agreement": "They agree on its sign, and span 36 kJ/mol, or 12% of ωB97M-V's.", "the_same_in_plane_waves": {"rev-vdW-DF2": 350.5, "r²SCAN+rVV10": 329.8, "optB88-vdW": 339.5, "RPBE": 320.1}, "PBE0-D3(BJ)_entropy_at_298_K_and_1_bar_J_per_mol_K": 141}, "spin": "Reaching the products' lowest spins needs a change of spin, whose crossing wasn't calculated.", "ceiling_on_the_forward_rate_at_300_°C": {"log10_per_s_in_100_Pa_of_N2": {"ωB97M-V": -12.1, "PBE0-D3(BJ)": -14.3, "r²SCAN-D4": -13.8, "ωB97M(2)": -12.3, "CCSD(T)": -11.6}, "in_ωB97M-V": {"at_high_pressure": {"log10_per_s": -10.5, "Arrhenius_energy_kJ_per_mol": 308, "log10_of_the_prefactor_per_s": 17.6}, "log10_of_the_share_of_10_Pa_of_this_reactant_that_this_step_alone_would_split_at_equilibrium": -8.2}}}, {"reaction": "CH3NCO → CH3 + NCO", "how": "a covalent bond breaks", "products_less_the_molecule": {"enthalpy_at_298_K_kJ_per_mol": {"ωB97M-V": 379.0, "PBE0-D3(BJ)": 381.4, "r²SCAN-D4": 355.7, "ωB97M(2)": 384.4, "CCSD(T)": 373.7}, "agreement": "They agree on its sign, and span 29 kJ/mol, or 8% of ωB97M-V's.", "the_same_in_plane_waves": {"rev-vdW-DF2": 384.3, "r²SCAN+rVV10": 357.8, "optB88-vdW": 373.5, "RPBE": 349.1}, "spin–orbit_shift_within_those_kJ_per_mol (only degenerate radicals' and atoms' first-order lowering)": -0.5, "PBE0-D3(BJ)_entropy_at_298_K_and_1_bar_J_per_mol_K": 141}, "ceiling_on_the_forward_rate_at_300_°C": {"log10_per_s_in_100_Pa_of_N2": {"ωB97M-V": -17.7, "PBE0-D3(BJ)": -17.9, "r²SCAN-D4": -15.8, "ωB97M(2)": -18.1, "CCSD(T)": -17.2}, "in_ωB97M-V": {"at_high_pressure": {"log10_per_s": -16.9, "Arrhenius_energy_kJ_per_mol": 382, "log10_of_the_prefactor_per_s": 17.9}, "log10_of_the_share_of_10_Pa_of_this_reactant_that_this_step_alone_would_split_at_equilibrium": -11.5}}}], "these_channels_together": {"conditions": "10 Pa of the vapour in 100 Pa of N2. In ωB97M-V at 300 °C the fastest is CH3NCO → CH3N + CO, which has only a ceiling. It's for single molecules, with no oligomer counted.", "fastest_of_them_at_300_°C": "the same in every method", "log10_of_the_ceiling_on_the_forward_rate_per_s": {"100 °C": {"ωB97M-V": -26.6, "PBE0-D3(BJ)": -30.2, "r²SCAN-D4": -29.3, "ωB97M(2)": -26.9, "CCSD(T)": -25.6}, "200 °C": {"ωB97M-V": -17.8, "PBE0-D3(BJ)": -20.5, "r²SCAN-D4": -19.9, "ωB97M(2)": -18.0, "CCSD(T)": -17.1}, "300 °C": {"ωB97M-V": -12.1, "PBE0-D3(BJ)": -14.3, "r²SCAN-D4": -13.8, "ωB97M(2)": -12.3, "CCSD(T)": -11.6}, "400 °C": {"ωB97M-V": -8.3, "PBE0-D3(BJ)": -10.1, "r²SCAN-D4": -9.6, "ωB97M(2)": -8.4, "CCSD(T)": -7.8}}, "spread_across_methods_in_powers_of_ten": {"100 °C": 4.6, "200 °C": 3.5, "300 °C": 2.8, "400 °C": 2.3}, "°C_at_which_the_ceiling_on_the_forward_rate_reaches_0.01_per_s": {"ωB97M-V": 675, "PBE0-D3(BJ)": 750, "r²SCAN-D4": 730, "ωB97M(2)": 685, "CCSD(T)": 655}, "°C_at_which_CH3NCO → CH3N + CO_alone_would_split_1%_of_10_Pa_of_its_reactant_at_equilibrium": {"ωB97M-V": 750, "PBE0-D3(BJ)": "over 800", "r²SCAN-D4": "over 800", "ωB97M(2)": 760, "CCSD(T)": 725}}, "species": [{"species": "CH3NCO", "spin_in_ωB97M-V": "singlet", "in_PBE0-D3(BJ)": {"bond_lengths_Å": {"C–H": [1.09], "C–N": [1.19, 1.43], "C–O": [1.17]}, "dipole_moment_D": 2.94, "highest_filled_level_eV": -8.12, "orbital_gap_eV": 7.72, "zero_point_energy_kJ_per_mol": 133.6, "entropy_at_298_K_J_per_mol_K": 286, "atoms_Å": "C 0.000 0.000 0.000; H -0.282 0.135 -1.046; H -0.068 0.964 0.500; H -0.709 -0.683 0.472; N 1.337 -0.491 0.111; C 2.002 -1.431 -0.206; O 2.750 -2.293 -0.457"}}, {"species": "CH3N", "spin_in_ωB97M-V": "triplet", "in_PBE0-D3(BJ)": {"bond_lengths_Å": {"C–H": [1.1], "C–N": [1.4]}, "atoms_Å": "C 0.000 0.000 0.000; H 0.414 -0.888 -0.499; H -1.057 0.091 -0.288; H 0.044 -0.168 1.086; N 0.716 1.152 -0.357"}}, {"species": "CO", "spin_in_ωB97M-V": "singlet", "in_PBE0-D3(BJ)": {"bond_lengths_Å": {"C–O": [1.12]}, "atoms_Å": "C 0.000 0.000 0.000; O -1.112 0.001 -0.160"}}, {"species": "CH3", "spin_in_ωB97M-V": "doublet", "in_PBE0-D3(BJ)": {"bond_lengths_Å": {"C–H": [1.08]}, "atoms_Å": "C 0.000 0.000 0.000; H 0.208 0.568 0.894; H -0.318 -1.029 0.076; H 0.110 0.460 -0.970"}}, {"species": "NCO", "spin_in_ωB97M-V": "doublet", "in_PBE0-D3(BJ)": {"bond_lengths_Å": {"C–N": [1.22], "C–O": [1.17]}, "atoms_Å": "N 0.000 0.000 0.000; C 0.529 -0.826 -0.729; O 1.036 -1.617 -1.427"}}], "relaxed_again_in_plane_waves": {"method": "From the same search, relaxed in rev-vdW-DF2 with the spin held, and with vibrations by finite differences. Its entropy is harmonic, at 1 bar, with softer modes raised to 50 cm⁻¹.", "species": [{"species": "CH3NCO", "in_rev-vdW-DF2": {"spin": "singlet", "entropy_at_298_K_J_per_mol_K": 291, "wavenumbers_cm⁻¹_(imaginary_as_negative)": "47 178 558 614 860 1093 1119 1407 1433 1457 1465 2305 2943 3001 3034"}}]}, "notes_on_the_results": {"doubts": ["The fastest channel, CH3NCO → CH3N + CO, needs a change of spin, so its real rate may be lower by many powers of ten."]}, "run_times": ["search over shapes, conformers and spins, with the learned potential OrbMol-v2, 5 runs (2 to 7 atoms): 9 to 25 s each on 4 vCPUs (AMD EPYC, Intel Xeon).", "rev-vdW-DF2 relaxations and vibrations in plane waves, in the DFT code (7 atoms): 928 s on 8 vCPUs (Intel Xeon).", "single points in four functionals in plane waves, in the DFT code, 6 runs (2 to 7 atoms): 57 to 220 s each on 8 vCPUs (AMD EPYC, Intel Xeon).", "PBE0-D3(BJ) relaxations and vibrations, in the DFT code, 5 runs (2 to 7 atoms): 8 to 200 s each on 4 vCPUs (AMD EPYC, Intel Xeon).", "single points in four functionals, with PBE0's charges and bond orders, in the DFT code, 5 runs (2 to 7 atoms): 7 to 75 s each on 4 vCPUs (AMD EPYC, Intel Xeon).", "survey of the ways to fall apart, with the learned potential OrbMol-v2 (7 atoms): 15 s on 4 vCPUs (AMD EPYC).", "CCSD(T) in a triple-zeta basis, and MP2 in a quadruple-zeta one, in the DFT code (7 atoms): 13 s on 8 vCPUs (AMD EPYC).", "CCSD(T) in a triple-zeta basis, and MP2 in a quadruple-zeta one, in the DFT code, 4 runs (2 to 5 atoms): 4 to 30 s each on 4 vCPUs (AMD EPYC, Intel Xeon)."]}